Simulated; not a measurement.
{"formula": "LiCrW2O8", "space_group": "C2/c", "property": "dielectric response", "method": {"name": "r²SCAN+U (U = 1 eV on Cr and 3 eV on W) finite displacements for the vibrations and the Born charges, by forces and Berry phases, and HSE06 perturbation theory for the electronic permittivity, at 0 K, in its magnetic order", "program": "dft", "known_error": "In our tests of this method on magnetic insulators in which HSE06 gave a value, most of them with a U, the electronic permittivity was typically 5% from the measured one (12 crystals, whose mean errors reached 10%), and the static one typically 7% (15, many measured at room temperature, whose mean errors reached 21%)."}, "notes": ["Perturbation theory here doesn't take r²SCAN with spin, so the electronic permittivity is HSE06's, on the same structure.", "The indices and the reflectance, at normal incidence, hold well below the gap and above the vibrations, and the polarisability is by Clausius and Mossotti's relation. A single permittivity is a mean over directions, and the single index and the reflectance follow from the mean electronic permittivity. The principal indices are listed lowest first, and the birefringence is their spread.", "Tensors have x along a and y in the plane of a and b, and a Born tensor is that of the atom at its site's listed position, with a row for each direction of the field. An element's sites are numbered in the structure's order.", "The listed frequencies are harmonic, at Γ and transverse, with each degenerate set given once. Stability away from Γ wasn't calculated.", "The values leave out spin–orbit coupling.", "The remaining notes are on the crystal's structure and ground state.", "In our tests on oxides, the gap in r²SCAN with a U missed measured ones by 0.5 eV on average, and was about as often too wide as too narrow.", "r²SCAN+U can choose the wrong magnetic order, or give one to a crystal that really has none."], "structure": {"cell": {"a": 9.236, "b": 11.37, "c": 4.888, "beta": 90.41}, "sites": [["Li", "4e", 0, 0.1541, 0.25], ["Cr", "4e", 0, 0.6749, 0.25], ["W", "8f", 0.2494, 0.4086, 0.2597], ["O", "8f", 0.1183, 0.3187, 0.085], ["O", "8f", 0.1228, 0.1955, 0.6048], ["O", "8f", 0.135, 0.4399, 0.5815], ["O", "8f", 0.1465, 0.0476, 0.051]], "relaxed_in": "r²SCAN+U (U = 1 eV on Cr and 3 eV on W)", "starting_structure": "a calculated one from the Materials Project"}, "values": {"static_permittivity": 15.9, "electronic_permittivity": 4.73, "ionic_permittivity": 11.1, "refractive_index": 2.18, "principal_refractive_indices": [2.134, 2.136, 2.254], "birefringence": 0.12, "reflectance_below_the_gap": 0.137, "electronic_polarisability_Å3_per_formula_unit": 17.0, "static_permittivity_tensor": [[13.7, 0, 1.2], [0, 13.9, 0], [1.2, 0, 20.1]], "electronic_permittivity_tensor": [[4.6, 0, 0.14], [0, 4.56, 0], [0.14, 0, 5.04]], "born_charges_e": [{"site": "Li", "mean": 1.39, "tensor": [[1.64, 0, 0.04], [0, 1.23, 0], [0.01, 0, 1.29]]}, {"site": "Cr", "mean": 4.07, "tensor": [[4.91, 0, 0.06], [0, 3.85, 0], [0.15, 0, 3.44]]}, {"site": "W", "mean": 6.47, "tensor": [[5.44, -0.59, 0.42], [0.2, 6.24, -0.99], [0.29, 0.73, 7.73]]}, {"site": "O1", "mean": -2.13, "tensor": [[-2.32, -0.91, -1.29], [-1.01, -1.71, -0.67], [-1.46, -0.72, -2.36]]}, {"site": "O2", "mean": -2.34, "tensor": [[-2.76, 1.93, -0.61], [1.78, -2.89, 0.61], [-0.47, 0.31, -1.38]]}, {"site": "O3", "mean": -2.37, "tensor": [[-2.05, -0.65, 0.93], [-0.72, -2.07, -0.22], [1.05, -0.47, -3.0]]}, {"site": "O4", "mean": -2.35, "tensor": [[-1.59, 0.19, 0.5], [0.11, -2.1, 1.15], [0.52, 1.42, -3.36]]}], "infrared_active_frequencies_cm-1": [120, 156, 195, 199, 223, 233, 259, 263, 283, 286, 291, 296, 318, 321, 343, 355, 360, 379, 380, 420, 447, 463, 488, 511, 546, 579, 676, 682, 696, 757, 881, 902, 905], "permittivity_that_each_adds": [0.01, 0.14, 0.0, 0.5, 0.93, 1.32, 0.12, 0.99, 0.14, 0.09, 0.09, 0.79, 0.89, 0.28, 0.06, 0.36, 0.56, 0.24, 0.42, 0.32, 0.24, 0.1, 0.28, 0.0, 0.47, 0.64, 0.02, 0.06, 0.36, 0.61, 0.08, 0.0, 0.01], "other_optical_frequencies_cm-1": [95, 97, 107, 107, 160, 174, 205, 209, 234, 238, 269, 278, 288, 306, 313, 333, 360, 360, 388, 398, 398, 423, 426, 451, 472, 483, 508, 556, 626, 670, 685, 704, 783, 785, 875, 920], "highest_polar_longitudinal_frequency_cm-1": 938}, "ground_state": {"method": "r²SCAN+U", "program": "dft", "energy_above_hull_meV_per_atom": 0, "magnetic_order": "antiferromagnetic"}, "notes_on_the_results": {"notes": ["Of the 11.1 that the ions add to the mean permittivity, 1.32 comes from the vibration at 233 cm⁻¹ (kinetic energy 69% O, 18% W and 13% Cr), 0.99 from that at 263 cm⁻¹ (74% O and 14% W) and 0.93 from that at 223 cm⁻¹ (77% Li and 13% O). The lowest vibration that adds 0.1 or more is at 156 cm⁻¹ (85% W and 11% O), and adds 0.14. The polar vibrations' mean frequency, weighted by what each adds and taken over inverse squares, is 299 cm⁻¹.", "The lowest optical vibration's kinetic energy is 81% W and 14% O, and the highest one's 97% O.", "The structure's symmetry forbids piezoelectricity.", "For comparison, the crystal was relaxed again and calculated wholly in PBEsol, with a U of 2.8 eV on Cr and 6.2 eV on W. Its volume there is 0.3% smaller. Its gap on the k-mesh is then 2.38 eV. That gives a mean electronic permittivity of 5.48 and a static one of 16.9, with the lowest vibration at 91 cm⁻¹. That relaxation, and any run in PBEsol with phonons or Berry phases, count in this record's times, but not in its values."]}, "run_times": {"this_property": ["r²SCAN+U finite-difference Γ-point phonons with their ground state (24 atoms, 54 k-points, spin-polarised): 16 min on 16 vCPUs (AMD EPYC).", "r²SCAN+U single point with Berry-phase polarisation, 37 runs (24 atoms, 96 k-points, spin-polarised): 20 to 56 s each on 16 vCPUs, summing to 18 min.", "HSE06 single point (24 atoms, 16 k-points, spin-polarised): 41 s on 16 vCPUs (AMD EPYC).", "HSE06 DFPT permittivity and Born charges with their ground state (24 atoms, 16 k-points, further k-points of its own for the field's response, spin-polarised): 4.5 min on 32 vCPUs (AMD EPYC).", "PBEsol+U single point (24 atoms, 45 k-points, spin-polarised): 30 s on 4 vCPUs (AMD EPYC).", "PBEsol+U single point (24 atoms, 168 k-points, spin-polarised): 23 s on 16 vCPUs (AMD EPYC).", "PBEsol+U relaxation (24 atoms, 45 k-points, spin-polarised, 7 steps): 21 s on 16 vCPUs (AMD EPYC).", "PBEsol+U single point with band energies, 2 runs (24 atoms, 168 k-points, spin-polarised): 27 s (bands at 22 k-points) and 40 s (bands at 84 k-points) on 16 vCPUs (AMD EPYC).", "PBEsol+U DFPT Γ-point phonons, permittivity and Born charges with their ground state (24 atoms, 54 k-points, further k-points of its own for the field's response, spin-polarised): 2.4 min on 16 vCPUs (AMD EPYC).", "Together these used 13 vCPU-hours."]}}